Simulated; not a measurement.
{"title": "BH* → B* + H*, bridging the two atoms of one dimer (Si and Si) on Si₀.₅Ge₀.₅(001)-2×1, strained to the lattice of Si (−2.0%)", "sort": "decomposition of an adsorbed fragment", "process": "epitaxy on Si₀.₅Ge₀.₅ from the vapour, or its doping, pretreatment or contamination", "equation": "BH* → B* + H*", "surface": "Si₀.₅Ge₀.₅(001)-2×1, strained to the lattice of Si (−2.0%): rows of dimers, eight to a cell. It is clean but for the reacting site. The site is the two atoms of one dimer (Si and Si), which the group bridges. In the equation, * marks a group on the surface.", "series": [{"series": "decomposition of an adsorbed fragment, as the reaction changes (crystal: Si₀.₅Ge₀.₅; face: (001)-2×1; cover of the other sites: none; strain: that of growth on Si; bridging the two atoms of one dimer (Si and Si))", "what_changes": "the reaction", "here": "BH* → B* + H*"}, {"series": "decomposition of an adsorbed fragment, as the crystal changes (reaction: BH* → B* + H*; face: (001)-2×1; cover of the other sites: none; strain: that of growth on Si; bridging the two atoms of one dimer (Si and Si))", "what_changes": "the crystal", "here": "Si₀.₅Ge₀.₅"}, {"series": "decomposition of an adsorbed fragment, as the site changes (reaction: BH* → B* + H*; crystal: Si₀.₅Ge₀.₅; face: (001)-2×1; cover of the other sites: none; strain: that of growth on Si)", "what_changes": "the site", "here": "bridging the two atoms of one dimer (Si and Si)"}], "method": {"slab": "The slab has 7 atomic layers, and was built, before its strain, at the weighted mean of the r²SCAN+rVV10 lattice constants of Si and Ge. Its atoms are in one fixed random arrangement, apart from the site's, and other arrangements would give other values. Its lowest two layers are held, as is the underside's ending of H. The top's reconstruction and cover were chosen, and weren't tested against others. For this record DFT relaxed all but the 64 held atoms of the slab's 146 (BGe₅₅Si₅₇H₃₃), in a periodic cell of 15.37 by 15.37 Å at 90° (2.36 nm²) that is 25 Å high.", "dft": "Plane-wave PAW DFT in our DFT code, with a cutoff of 510 eV (around which the plane waves fade out), the single k-point (0.25, 0.25), Gaussian smearing of 0.02 eV and a dipole correction. Structures were converged on r²SCAN+rVV10's own forces, to 0.03 eV/Å unless a doubt says otherwise, by our optimiser, in which a learned potential only chooses the next point. Each energy is then a single point with a search for lower electronic states, magnetic ones included. The values in HSE06-D3(BJ), rev-vdW-DF2 and RPBE are such single points on r²SCAN+rVV10's structures, and not those methods' own minima or saddles. RPBE has no dispersion term, so can put a state that dispersion binds, as it does a large adsorbed molecule, far too high.", "search": "Paths were searched with the potential PET-MAD (PET-MAD-S 1.6, learned from r²SCAN without spin), with D3(BJ) added. From 4 choices of reacting atoms it relaxed 110 poses with the bonds half made, tried to climb from 5 of them to saddles, and drove the bonds from 10 other starts, and found 12 paths, repeats included. The choices were of these sorts: the group's H moves to a surface Ge atom that is two bonds from its site; the group's H moves to a surface Si atom that is two bonds from its site. 5 of the lowest paths were then tried in DFT. The record gives one that runs downhill from the gas if there is one, and otherwise the lowest, preferring those without side reactions. Each saddle has a negative curvature in DFT, and was followed down on both sides. A lower path, or another reaction altogether, may exist.", "zero_point_terms": "They are harmonic, from the vibrations of 8 atoms at and around the reacting bonds, with all the others held. Each is for r²SCAN+rVV10's own states, and needn't suit a method whose value is between others.", "warnings": "The optimiser's points go through the program's interface for dynamics, which can warn of a trajectory's energy whenever the search jumps to an unrelated structure. A real change of electronic state at a given structure shows against its single point, and is then listed as a doubt."}, "known_errors": ["This sort of step missed our check against measurements. Against a barrier that we estimated from the measured lifetime of SiH₃ on Si(001) and an assumed prefactor, with zero-point terms added and the lowest of our mechanisms, r²SCAN+rVV10 was 0.34 eV too low (36% of its size). On the same structures the error was 0.34 eV (37%) in HSE06-D3(BJ), 0.53 eV (56%) in rev-vdW-DF2, 0.40 eV (43%) in RPBE.", "In 94 random steps of this kind, a second search with two to four times the tries found a path more than 0.1 eV lower, or one with no barrier, in 6, where barriers averaged 1.0 eV. Six slower ones hadn't ended, and neither search can find a mechanism that wasn't among its routes.", "On our structures, mostly of non-metals, VASP's single points repeated 133 of r²SCAN+rVV10's barriers to 0.008 eV on average (1% of their mean size), and 159 reaction energies to 0.012 eV (1%). A finer k-mesh moved such values by under 0.01 eV on average (under 1%), and by 0.17 eV at most.", "Energies are electronic ones, extrapolated to no smearing, with no zero-point, thermal or entropy terms and no spin–orbit coupling. They hold for this slab and coverage, and the slab's size wasn't varied for this case."], "reacting_bonds": {"site_and_mechanism": "the group's H moves to a surface Si atom that is two bonds from its site", "bonds_to_form": ["H146–Si15"], "bonds_to_break": ["B145–H146"]}, "outcome": "One saddle was found on the path.", "values": [{"quantity": "barrier", "definition": "The energy of the saddle less that of the surface before the step. The path itself starts 0.07 eV above the latter, and no barrier between those two was calculated.", "eV": {"r²SCAN+rVV10": 1.6, "HSE06-D3(BJ)": 1.75, "rev-vdW-DF2": 1.44, "RPBE": 1.49}, "agreement": "The slab's 3 methods with dispersion span 0.31 eV, or 19% of r²SCAN+rVV10's value.", "zero_point_term_to_add_eV": {"r²SCAN+rVV10": -0.1}}, {"quantity": "reverse barrier", "definition": "The energy of the saddle less that of the path's end.", "eV": {"r²SCAN+rVV10": 1.0, "HSE06-D3(BJ)": 1.07, "rev-vdW-DF2": 0.87, "RPBE": 0.88}, "agreement": "The slab's 3 methods with dispersion span 0.20 eV, or 20% of r²SCAN+rVV10's value.", "zero_point_term_to_add_eV": {"r²SCAN+rVV10": -0.07}}, {"quantity": "reaction energy", "definition": "The energy of the path's end less that of the surface before the step. It's negative where the step releases energy. The product is the minimum in which this path ends, and may not be the lowest.", "eV": {"r²SCAN+rVV10": 0.6, "HSE06-D3(BJ)": 0.68, "rev-vdW-DF2": 0.57, "RPBE": 0.61}, "agreement": "The slab's 3 methods with dispersion agree on the sign, and span 0.11 eV, or 18% of r²SCAN+rVV10's value. RPBE, without dispersion, has the same sign as r²SCAN+rVV10.", "zero_point_term_to_add_eV": {"r²SCAN+rVV10": -0.03}}], "rate_constants": {"about": "log₁₀ of rates in s⁻¹ over one saddle at one site, by harmonic transition-state theory. Each takes its method's energies, and r²SCAN+rVV10's quantum vibrations of the atoms that the zero-point terms cover, with those under 50 cm⁻¹ raised to that. The spread is that of the methods with dispersion. It isn't the whole error, since tunnelling, other paths, anharmonic motion and the other atoms' entropy are left out. None is given where a barrier is too low for the theory, or from a molecule that the method binds by under 3kT. They haven't been checked against measurements, and aren't rates of growth or etching.", "tables": [{"of": "From the surface before the step over the saddle.", "rates": [{"celsius": 400, "log10_per_second": {"r²SCAN+rVV10": 1.7, "HSE06-D3(BJ)": 0.6, "rev-vdW-DF2": 2.9, "RPBE": 2.5}, "spread_in_decades": 2.3}, {"celsius": 600, "log10_per_second": {"r²SCAN+rVV10": 4.4, "HSE06-D3(BJ)": 3.5, "rev-vdW-DF2": 5.3, "RPBE": 5.0}, "spread_in_decades": 1.8}, {"celsius": 800, "log10_per_second": {"r²SCAN+rVV10": 6.0, "HSE06-D3(BJ)": 5.3, "rev-vdW-DF2": 6.7, "RPBE": 6.5}, "spread_in_decades": 1.4}, {"celsius": 1000, "log10_per_second": {"r²SCAN+rVV10": 7.2, "HSE06-D3(BJ)": 6.6, "rev-vdW-DF2": 7.8, "RPBE": 7.6}, "spread_in_decades": 1.2}]}, {"of": "Backwards from the path's end over the saddle.", "rates": [{"celsius": 400, "log10_per_second": {"r²SCAN+rVV10": 6.0, "HSE06-D3(BJ)": 5.5, "rev-vdW-DF2": 6.9, "RPBE": 6.9}, "spread_in_decades": 1.4}, {"celsius": 600, "log10_per_second": {"r²SCAN+rVV10": 7.6, "HSE06-D3(BJ)": 7.2, "rev-vdW-DF2": 8.3, "RPBE": 8.3}, "spread_in_decades": 1.1}, {"celsius": 800, "log10_per_second": {"r²SCAN+rVV10": 8.7, "HSE06-D3(BJ)": 8.3, "rev-vdW-DF2": 9.3, "RPBE": 9.2}, "spread_in_decades": 1.0}, {"celsius": 1000, "log10_per_second": {"r²SCAN+rVV10": 9.4, "HSE06-D3(BJ)": 9.1, "rev-vdW-DF2": 9.9, "RPBE": 9.8}, "spread_in_decades": 0.8}]}]}, "notes": ["A separate search over sites and conformers found no product of this equation alone that lies more than 0.05 eV below this path's.", "Some of this surface's bare mixed dimers have Si up, as a row's tilts were started alternating. ", "HSE06-D3(BJ)'s values are less sure, since the program warned of the surface before the step, the saddle and the path's end (dispersion reference change)."], "states": {"about": "All of these are r²SCAN+rVV10's, unless a key names another method. An atom's number is its place in the cell, and a bonded neighbour is any atom within about 1.3 times the sum of the covalent radii, which at a saddle can be a mere contact. Energies count from the surface before the step, with any arriving gas far away. An imaginary wavenumber is from DFT's curvature along a direction that the optimiser's model gave, so its size is a lower limit. Stiff vibrations are the harmonic ones above 1300 cm⁻¹, of the atoms around the reacting bonds alone. Bader's charges are left out where their basins were doubtful, and on a slab with covalent bonds between like atoms, where their signs can mislead. Löwdin's are on another scale, and are too positive by the electrons that their orbitals miss, as their mean shows. A slab's gap and edges are those of the whole thin slab at its k-points, surface states and underside included, so they aren't the material's own. Those points omit Γ, so they can overstate even the slab's gap, and serve only to compare states. The dipole is the whole cell's, and is positive where its positive end is on top.", "in_order": [{"state": "the surface before the step", "is": "a minimum", "energy_eV": 0.0, "lengths_Å": {"H146–Si15": 5.66, "B145–H146": 1.19}, "stiff_vibrations_per_cm": [2625], "bonded_neighbours_Å": {"Si15": "Si31 2.38, Si27 2.38, Ge16 2.39", "B145": "H146 1.19, Si11 1.91, Si12 1.92", "H146": "B145 1.19"}, "loewdin_charges_e": {"Si15": -0.1, "B145": -0.45, "H146": 0.09, "mean of all atoms": 0.04}, "gap_eV": {"r²SCAN+rVV10": 0.79, "HSE06-D3(BJ)": 1.16}, "band_edges_from_the_vacuum_eV": {"r²SCAN+rVV10": {"highest_filled": -5.26, "lowest_empty": -4.47}, "HSE06-D3(BJ)": {"highest_filled": -5.39, "lowest_empty": -4.23}}, "dipole_e_Å": -0.25}, {"state": "the path's start", "is": "a minimum", "energy_eV": 0.07, "lengths_Å": {"H146–Si15": 3.28, "B145–H146": 1.19}}, {"state": "the saddle", "is": "a saddle", "energy_eV": 1.6, "lengths_Å": {"H146–Si15": 1.62, "B145–H146": 1.97}, "angles_deg": {"B145–H146–Si15": 118}, "imaginary_wavenumber_per_cm": 858, "stiff_vibrations_per_cm": [1486], "bonded_neighbours_Å": {"Si15": "H146 1.62, Si27 2.36, Si31 2.42, Ge16 2.47", "B145": "Si11 1.91, Si12 1.93", "H146": "Si15 1.62"}, "loewdin_charges_e": {"Si15": 0.19, "B145": -0.3, "H146": -0.02, "mean of all atoms": 0.04}, "gap_eV": {"r²SCAN+rVV10": 0.54, "HSE06-D3(BJ)": 0.88}, "dipole_e_Å": -0.27}, {"state": "the path's end", "is": "a minimum", "energy_eV": 0.6, "lengths_Å": {"H146–Si15": 1.49, "B145–H146": 4.23}, "stiff_vibrations_per_cm": [2146], "bonded_neighbours_Å": {"Si15": "H146 1.49, Si31 2.34, Si27 2.35, Ge16 2.52", "B145": "Si11 1.88, Si12 1.88", "H146": "Si15 1.49"}, "loewdin_charges_e": {"Si15": 0.16, "B145": -0.29, "H146": -0.05, "mean of all atoms": 0.04}, "gap_eV": {"r²SCAN+rVV10": 0.73, "HSE06-D3(BJ)": 1.11}, "dipole_e_Å": -0.31}]}, "structures": {"about": "Positions in Å of the reacting groups and the atoms that hold them, with the vacuum along +z. The slab is periodic in its plane, so two bonded atoms may be printed a cell apart. The minima and saddles are r²SCAN+rVV10's.", "the path's start": "Si11 8.25 7.69 15.33; Si12 11.04 7.78 15.35; Si15 8.86 11.50 14.86; Ge16 11.13 11.62 15.67; Si27 7.78 9.59 14.07; Si31 7.82 13.40 14.02; B145 9.62 8.27 16.55; H146 9.60 9.28 17.17", "the saddle": "Si11 8.13 7.73 15.05; Si12 10.80 7.99 15.24; Si15 8.81 11.24 15.25; Ge16 11.22 11.64 15.63; Si27 7.81 9.65 13.82; Si31 7.85 13.23 14.26; B145 9.30 8.42 16.39; H146 8.62 10.26 16.52", "the path's end": "Si11 8.23 7.74 15.12; Si12 11.02 7.78 15.12; Si15 8.55 11.55 15.34; Ge16 11.04 11.60 15.74; Si27 7.81 9.75 14.02; Si31 7.85 13.36 14.03; B145 9.62 7.76 16.39; H146 7.77 11.55 16.61"}, "run_times": ["relaxations with the learned potential PET-MAD and D3(BJ) (146 atoms): 40 s on 8 vCPUs (AMD EPYC).", "r²SCAN+rVV10 relaxation in our DFT code, with the learned potential PET-MAD choosing the steps, 13 runs (146 atoms): 78 to 277 s each on 16 vCPUs (AMD EPYC, Intel Xeon).", "r²SCAN+rVV10 single point in our DFT code, with a search for lower electronic states, 16 runs (146 atoms): 241 to 740 s each on 16 vCPUs (AMD EPYC, Intel Xeon, Intel Xeon Platinum 8375C).", "search for the step's paths with the learned potential PET-MAD and D3(BJ) (146 atoms): 1,927 s on 16 vCPUs (AMD EPYC).", "r²SCAN+rVV10 search for saddles and their ends in our DFT code, with the learned potential PET-MAD choosing the steps (146 atoms): 1,595 s on 16 vCPUs (AMD EPYC).", "rev-vdW-DF2 single point in our DFT code, with a search for lower electronic states (146 atoms): 117 s on 16 vCPUs (AMD EPYC).", "RPBE single point in our DFT code, with a search for lower electronic states (146 atoms): 129 s on 16 vCPUs (AMD EPYC).", "HSE06-D3(BJ) single point in our DFT code, with a search for lower electronic states (146 atoms): 38 s on one H100.", "rev-vdW-DF2 single points on 2 structures in our DFT code, with a search for lower electronic states (146 atoms): 211 s on 16 vCPUs (AMD EPYC).", "RPBE single points on 2 structures in our DFT code, with a search for lower electronic states (146 atoms): 252 s on 16 vCPUs (AMD EPYC).", "HSE06-D3(BJ) single points on 2 structures in our DFT code, with a search for lower electronic states (146 atoms): 62 s on one H100.", "r²SCAN+rVV10 force constants by finite differences in our DFT code, 3 runs (146 atoms): 794 to 937 s each on 16 vCPUs (AMD EPYC).", "search for the lowest product with the learned potential PET-MAD and D3(BJ) (146 atoms): 315 s on 16 vCPUs (Intel Xeon)."]}